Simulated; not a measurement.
{"formula": "In4SnTe7", "space_group": "Pmn2_1", "property": "Mössbauer parameters", "of": {"nucleus": "119Sn"}, "method": {"name": "r²SCAN+rVV10", "program": "dft", "known_error": "In our tests its isomer shifts missed 27 measured ones by 0.12 mm/s on average, and its splittings were typically a quarter off, and too large for tin(II)."}, "notes": ["The parameters are for atoms at rest. Velocities are for the γ ray of 23.87 keV. The splitting has the sign of eQVzz, for the excited level's tabulated quadrupole moment Q of −132 mb (Stone, IAEA, INDC(NDS)-0833, 2021).", "The isomer shift is against CaSnO₃ or SnO₂, from the density at the nucleus by a straight line that is fitted to the measured shifts of 27 sites. How well it ranks similar crystals hasn't been tested.", "Spin–orbit coupling is left out, which can move the gradients at and beside In, Sn and Te. In our tests it moved some heavy elements' by next to nothing, and Bi's in Bi₂Se₃ by over half.", "The remaining notes are on the crystal's structure and ground state.", "Without spin–orbit coupling, a narrow gap in r²SCAN+rVV10 of a compound of Sb, Te, Hg or Tl can be too wide as well as too narrow."], "values": {"sites": {"Sn": {"isomer_shift_mm_per_s": 3.28, "quadrupole_splitting_mm_per_s": 1.01, "Vzz_1e21_V_per_m2": -11.4, "asymmetry": 0.7, "Vzz_axis": "along b"}}}, "structure": {"cell": {"a": 17.086, "b": 7.496, "c": 7.067}, "sites": [["In", "4b", 0.1246, 0.1599, 0], ["In", "4b", 0.2474, 0.6754, 0.0017], ["Sn", "2a", 0, 0.44, 0.5352], ["Te", "2a", 0, 0.3849, 0.1099], ["Te", "4b", 0.1124, 0.148, 0.5979], ["Te", "4b", 0.1126, 0.8205, 0.1426], ["Te", "4b", 0.2294, 0.6862, 0.6022]], "relaxed_in": "r²SCAN+rVV10", "starting_structure": "a calculated one from the Alexandria database"}, "ground_state": {"method": "r²SCAN+rVV10", "program": "dft", "energy_above_hull_meV_per_atom": 37, "magnetic_order": "none"}, "notes_on_the_results": {"notes": ["By Löwdin's projections, Sn's valence shell holds 1.87 s and 1.91 p electrons, of which the p orbital along the axis of Vzz holds 0.75 electrons, and the two across it 0.58 each on average. These counts move charge from anions to cations, so they compare only between sites with like neighbours, and to about 0.03 electron. In our tests an imbalance of under 0.2 electron followed the gradient poorly. In a few test crystals an s electron was worth about +3.6 mm/s of shift, and a p electron −0.4."]}, "run_times": {"this_property": ["r²SCAN+rVV10 single point with electric field gradients (24 atoms, 48 k-points): 46 s on 16 vCPUs (AMD EPYC).", "r²SCAN+rVV10 single point (24 atoms, 48 k-points): 60 s on 16 vCPUs (AMD EPYC).", "Together these used 28 vCPU-minutes."]}}